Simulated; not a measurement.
{"formula": "C8H16N2S4", "space_group": "P2_1/c", "property": "effective masses", "method": {"name": "r²SCAN+rVV10 without spin–orbit coupling or phonons, as the bare bands' conductivity masses, averaged over each edge's carriers at 300 K", "program": "The DFT code and BoltzTraP2 26.3.1"}, "notes": ["A carrier's mass is the harmonic mean over directions.", "The distance to the next band is the least at one k-point, among the states within 0.1 eV of the edge.", "A density-of-states mass gives the effective density of states at 300 K, and can lie under the conductivity mass where a band isn't parabolic.", "Values are capped at 50 mₑ. A heavier mass is only rough, and the interpolation's noise can make it far too light.", "Coordinates of k are in the reciprocal axes of the conventional cell.", "The remaining notes are on the crystal's structure and ground state.", "In a crystal of molecules, the gap in r²SCAN+rVV10 was typically 35 to 45% narrower than by G₀W₀ in our tests."], "values": {"electron_mass_mₑ": 4.7, "electron_masses_by_direction_mₑ": {"along [101]": 3.2, "along b": 5.4, "at 23° from a": 7.2}, "electron_density_of_states_mass_mₑ": 6.1, "effective_density_of_conduction_states_at_300_K_per_cm3": 3.8e+20, "conduction_bottom_at": "near k = (0.32, 0, 0.21)", "distance_to_the_next_conduction_band_eV": 0.0, "hole_mass_mₑ": 17, "hole_masses_by_direction_mₑ": {"along a": 9.6, "along b": 15, "normal to the ab plane": "over 50"}, "hole_density_of_states_mass_mₑ": 14, "effective_density_of_valence_states_at_300_K_per_cm3": 1.3e+21, "valence_top_at": "Γ", "distance_to_the_next_valence_band_eV": 0.0}, "structure": {"cell": {"a": 5.98, "b": 7.512, "c": 13.239, "beta": 92.22}, "sites": [["C", "4e", 0.0063, 0.2177, 0.1672], ["C", "4e", 0.2681, 0.138, 0.3036], ["C", "4e", 0.3462, 0.0337, 0.1344], ["C", "4e", 0.4352, 0.5638, 0.0323], ["H", "4e", 0.0366, 0.6663, 0.4079], ["H", "4e", 0.0346, 0.1385, 0.6629], ["H", "4e", 0.1305, 0.6936, 0.2826], ["H", "4e", 0.2737, 0.0522, 0.0585], ["H", "4e", 0.2549, 0.5472, 0.0191], ["H", "4e", 0.3534, 0.6084, 0.652], ["H", "4e", 0.4825, 0.7017, 0.0183], ["H", "4e", 0.5161, 0.0876, 0.1373], ["N", "4e", 0.2073, 0.1267, 0.2056], ["S", "4e", 0.124, 0.2511, 0.3881], ["S", "4e", 0.4803, 0.5207, 0.1656]], "relaxed_in": "r²SCAN+rVV10", "starting_structure": "a measured one from the Crystallography Open Database"}, "ground_state": {"method": "r²SCAN+rVV10", "program": "dft", "energy_above_hull_meV_per_atom": 140, "magnetic_order": "none"}, "notes_on_the_results": {"notes": ["Holes, whose edge lies at Γ: 9.60 mₑ along a, 15.0 along b and 96 normal to the ab plane, with a harmonic mean of 16.5. Their density-of-states mass, with all bands and valleys, is 13.6 mₑ. At the edge's own wavevector, the next band lies 0.02 eV lower. Among the states within 0.1 eV of the edge, that vertical distance falls to zero.", "The remaining notes are on the crystal's structure and ground state.", "Its volume ends 7% smaller than in the measured structure from which it began. The calculation leaves out thermal and zero-point expansion."], "on_the_method": {"known_error": "We have no test on crystals of molecules or on bands as narrow as its electrons' and holes', whose masses depend strongly on the functional, and whose real carriers often hop as small polarons."}}, "run_times": {"this_property": ["r²SCAN+rVV10 single point with band energies, 7 runs (60 atoms, 16 k-points): from 7 s (bands at 2 k-points) to 56 s (bands at 320 k-points) on 16 vCPUs (AMD EPYC), summing to 3.3 min.", "BoltzTraP2, band interpolation and Boltzmann transport (60 atoms, 12 bands, 412 irreducible k-points): 11 s on 4 vCPUs (Intel Xeon).", "Together these used 54 vCPU-minutes."]}}